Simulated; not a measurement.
{"material": "amorphous Zr₉₁Al₉ oxynitride with 23% N", "family": "amorphous high-κ oxides", "design": {"base": "Zr", "second": "Al", "second_percent": 9, "third": null, "third_percent": 0, "fourth": null, "fourth_percent": 0, "nitrogen": 23}, "nominal_atomic_percent": {"Al": 3.27, "N": 14.65, "O": 49.03, "Zr": 33.05}, "method": "One cell of this glass, which learned potentials quenched from the melt and DFT then relaxed. One cell's values scatter about the glass's. Springs kept the hot anions from pairing. So fast a quench leaves more disorder than a real glass has, and the composition may really crystallise or unmix. VASP then calculated the cells in r²SCAN+rVV10 at one k-point, without spin. A cell counts as relaxed if no force is over 0.15 eV/Å. A learned potential proposes how the ions follow a strain or a field, and directions in which it slides are pinned. That can leave one cell's modulus a fifth too high. The moduli are Voigt's averages, an upper bound. Neighbours are counted within 1.32 times the cation's usual distance to its three nearest anions, and their means are over the cations. The mean bond length averages each kind of bond's median. The formation energy is from the elements' crystals and molecules, whose runs had their own cutoff and k-meshes, with no correction. The electrons' responses are plain r²SCAN's. The spectrum is of independent electrons on a finer mesh, with the empty bands raised by HSE06's shift. Tauc's line is fitted where α is 30,000 to 200,000 per cm, and no gap is given where it ends well below the cells' lowest transitions. The index is at 633 nm, from ε∞ in a finite field, with that spectrum's dispersion.", "check_against_measurements": {"summary": "Against measurements on dense films and bulk glasses of oxides and oxynitrides, this method's mean error, and its root-mean-square error in a change, were: density 1% low and 5% (45 cases); Young's modulus 18% low and 21% (29 cases); index 1% high and 3% (34 cases); dielectric constant κ 3% low and 37% (76 cases); Tauc gap 13% low and 23% (31 cases, and 1 with no value). Over amorphous materials of all sorts, they were 1% high and 2% for 50 bond lengths, and 1% high and 13% for 53 coordination numbers. No formation energy or thermal conductivity was compared.", "properties": {"density": {"bar": "met", "least_change_taken_as_resolved": "12%"}, "Young's modulus": {"bar": "missed, with an error in a change of 21% (23% among films), against a bar of 11% and 64% for predicting no change", "least_change_taken_as_resolved": "26%"}, "refractive index": {"bar": "missed, with an error in a change of 4.1% among films, against a bar of 3.5% and 19% for predicting no change", "least_change_taken_as_resolved": "7%"}, "dielectric constant κ": {"bar": "missed, with an error in a change of 37% (45% among films), against a bar of 15% and 90% for predicting no change", "least_change_taken_as_resolved": "57%"}, "Tauc gap": {"bar": "missed, with an error in a change of 23%, against a bar of 9% and 39% for predicting no change", "least_change_taken_as_resolved": "26%"}, "mean bond length": {"bar": "missed, with an error in a change of 2.7% among films, against a bar of 2% and 22% for predicting no change", "least_change_taken_as_resolved": "4%"}, "mean coordination number": {"bar": "missed, with an error in a change of 13% (15% among films), against a bar of 10% and 69% for predicting no change", "least_change_taken_as_resolved": "17%"}}}, "known_limit": "In the comparison with measurements, five of nine films with much La or Zr had a calculated κ of 1.6 to 1.8 times the measured one, though two of LaLuO₃ had a third too little. So a rise in κ that comes from adding either may not be real.", "atoms_in_the_cell": {"Al": 4, "N": 14, "O": 49, "Zr": 32}, "density_g_per_cm3": 5.527, "youngs_modulus_gpa": 150.482, "mean_coordination": 6.278, "mean_bond_length_angstrom": 2.137, "formation_energy_ev_per_atom": -3.137, "static_dielectric_constant": 26.377, "refractive_index": 2.376, "tauc_gap_ev": 3.408, "bulk_modulus_gpa": 122.63, "shear_modulus_gpa": 58.079, "electronic_dielectric_constant": 5.347, "hse06_gap_between_levels_at_gamma_ev": 3.472, "failures": [], "structure_from_the_learned_potential": {"cubic_cell_side_angstrom": 10.644, "positions_angstrom": {"Al": [[3.633, 6.995, 9.523], [4.026, 10.064, 5.586], [7.862, 6.467, 8.247], [4.391, 7.103, 1.832]], "N": [[1.502, 5.723, 5.197], [9.176, 5.426, 7.633], [0.736, 8.146, 7.231], [4.21, 8.48, 8.561], [3.928, 2.581, 8.656], [5.646, 9.242, 5.835], [10.544, 10.488, 1.523], [8.923, 2.61, 5.349], [7.5, 8.154, 7.533], [1.247, 2.177, 9.22], [5.931, 5.859, 2.186], [3.534, 0.236, 7.177], [9.385, 5.27, 4.827], [0.743, 3.205, 6.637]], "O": [[8.881, 5.665, 1.706], [2.047, 7.659, 9.93], [6.533, 2.987, 8.047], [8.939, 2.868, 7.895], [4.128, 6.307, 5.795], [8.339, 0.379, 0.153], [5.915, 1.597, 5.86], [0.931, 0.2, 7.23], [2.832, 6.28, 2.253], [6.489, 3.993, 4.836], [5.893, 1.991, 3.004], [2.637, 8.951, 5.405], [3.984, 0.615, 4.277], [7.782, 3.329, 1.966], [8.055, 0.129, 3.577], [3.527, 3.305, 6.168], [6.085, 10.074, 1.727], [10.157, 9.121, 9.664], [0.513, 4.92, 2.673], [0.451, 0.636, 4.709], [1.123, 5.56, 8.069], [6.946, 6.906, 5.267], [1.02, 8.198, 3.451], [0.173, 7.453, 1.112], [4.937, 7.071, 0.079], [3.761, 8.813, 1.309], [3.807, 5.607, 8.474], [1.771, 10.267, 10.078], [1.942, 2.916, 3.79], [3.783, 2.294, 1.854], [3.885, 4.188, 0.35], [9.656, 7.908, 4.98], [6.47, 0.096, 8.963], [6.056, 2.542, 10.566], [6.337, 5.686, 7.814], [9.125, 10.149, 6.119], [1.294, 2.743, 1.209], [0.05, 5.006, 10.394], [8.625, 6.996, 9.751], [8.339, 7.978, 2.473], [9.498, 2.649, 10.37], [4.557, 7.588, 3.577], [4.28, 4.269, 3.444], [2.381, 10.551, 2.368], [6.759, 4.934, 10.457], [9.913, 2.536, 2.975], [7.115, 8.645, 0.045], [9.102, 0.559, 8.528], [4.191, 0.457, 0.058]], "Zr": [[9.794, 3.892, 1.366], [8.243, 9.333, 9.067], [4.642, 2.554, 4.632], [5.675, 5.844, 4.209], [0.933, 1.201, 2.834], [2.666, 7.209, 4.247], [1.509, 9.025, 1.199], [0.139, 3.76, 4.641], [7.731, 1.98, 9.549], [10.606, 3.828, 8.656], [7.313, 6.609, 0.85], [7.881, 2.144, 3.655], [8.027, 4.178, 6.31], [5.385, 7.584, 7.036], [4.397, 0.374, 2.245], [5.167, 9.351, 10.408], [8.174, 9.872, 1.809], [2.654, 5.036, 6.756], [5.283, 1.213, 7.704], [10.548, 0.59, 10.191], [10.458, 6.408, 6.364], [9.981, 6.77, 3.11], [9.84, 1.339, 6.694], [7.626, 8.878, 5.491], [0.447, 9.355, 5.486], [2.506, 4.176, 2.262], [2.258, 1.918, 7.401], [0.096, 6.938, 9.741], [5.735, 3.698, 1.598], [3.036, 2.186, 10.467], [2.173, 9.355, 8.205], [5.306, 4.235, 9.142]]}}, "structure_relaxed_by_dft": {"cubic_cell_side_angstrom": 10.638, "positions_angstrom": {"Al": [[3.652, 7.033, 9.488], [4.005, 10.078, 5.567], [7.843, 6.436, 8.164], [4.398, 7.099, 1.825]], "N": [[1.487, 5.756, 5.216], [9.042, 5.285, 7.482], [0.726, 8.152, 7.18], [4.237, 8.507, 8.526], [3.944, 2.515, 8.683], [5.66, 9.354, 5.857], [10.531, 10.481, 1.568], [8.896, 2.656, 5.403], [7.528, 8.142, 7.482], [1.213, 2.198, 9.185], [5.945, 5.879, 2.175], [3.523, 0.25, 7.157], [9.486, 5.39, 4.606], [0.759, 3.258, 6.651]], "O": [[8.901, 5.671, 1.627], [2.069, 7.725, 9.87], [6.511, 2.978, 8.089], [8.905, 2.758, 7.958], [4.129, 6.313, 5.798], [8.349, 0.318, 0.145], [5.965, 1.69, 5.88], [0.947, 0.2, 7.226], [2.857, 6.256, 2.24], [6.46, 4.01, 4.858], [5.883, 1.989, 3.016], [2.648, 8.954, 5.395], [3.985, 0.655, 4.294], [7.784, 3.344, 2.019], [8.016, 0.093, 3.651], [3.523, 3.346, 6.19], [6.116, 10.056, 1.723], [10.246, 9.095, 9.69], [0.559, 4.885, 2.615], [0.446, 0.68, 4.749], [0.994, 5.607, 8.061], [6.909, 7.024, 5.213], [1.044, 8.207, 3.453], [0.264, 7.426, 1.107], [4.945, 7.078, 0.061], [3.768, 8.802, 1.302], [3.718, 5.584, 8.52], [1.817, 10.379, 10.112], [1.961, 2.93, 3.803], [3.761, 2.279, 1.846], [3.886, 4.158, 0.34], [9.629, 7.975, 4.943], [6.485, 0.047, 8.959], [6.065, 2.502, 10.603], [6.288, 5.663, 7.803], [9.123, 10.158, 6.144], [1.273, 2.672, 1.212], [0.04, 4.971, 10.382], [8.667, 6.967, 9.636], [8.325, 7.972, 2.457], [9.465, 2.62, 10.408], [4.561, 7.595, 3.569], [4.311, 4.265, 3.4], [2.402, 10.545, 2.401], [6.72, 4.901, 10.455], [9.902, 2.52, 3.02], [7.159, 8.605, 0.026], [9.156, 0.498, 8.549], [4.239, 0.434, 0.089]], "Zr": [[9.799, 3.875, 1.385], [8.309, 9.274, 9.045], [4.614, 2.598, 4.642], [5.697, 5.864, 4.209], [0.958, 1.211, 2.868], [2.674, 7.202, 4.239], [1.54, 9.051, 1.201], [0.12, 3.796, 4.629], [7.707, 1.908, 9.602], [10.553, 3.831, 8.643], [7.32, 6.586, 0.816], [7.866, 2.157, 3.714], [7.738, 3.926, 6.578], [5.417, 7.644, 6.982], [4.431, 0.378, 2.252], [5.217, 9.338, 10.398], [8.207, 9.864, 1.847], [2.583, 5.06, 6.777], [5.29, 1.137, 7.673], [10.537, 0.612, 10.214], [10.339, 6.418, 6.291], [9.984, 6.773, 3.078], [9.852, 1.324, 6.701], [7.633, 8.97, 5.394], [0.462, 9.357, 5.46], [2.52, 4.159, 2.229], [2.263, 1.936, 7.394], [0.141, 6.925, 9.78], [5.741, 3.687, 1.609], [2.998, 2.077, 10.466], [2.129, 9.352, 8.206], [5.215, 4.227, 9.183]]}}, "run_times": ["melt and quench on the learned potential PET-MAD-S 1.6 (with VASP's single points, to correct its pressure), 6 runs (99 to 102 atoms): 6,214 to 12,239 s each on 4 vCPUs (AMD EPYC).", "r²SCAN+rVV10 relaxation in VASP, 6 runs (99 to 102 atoms): 265 to 603 s each on 16 vCPUs (AMD EPYC, Intel Xeon).", "r²SCAN response to a field in VASP, 4 runs (99 to 102 atoms): 1,186 to 2,412 s each on 16 vCPUs (AMD EPYC, Intel Xeon).", "r²SCAN+rVV10 force constants in VASP, 4 runs (99 to 102 atoms): 496 to 761 s each on 16 vCPUs (AMD EPYC).", "r²SCAN+rVV10 elastic constants in VASP, 6 runs (99 to 102 atoms): 742 to 1,518 s each on 16 vCPUs (AMD EPYC, Intel Xeon).", "HSE06 levels in VASP, 4 runs (99 to 102 atoms): 193 to 289 s each on 16 vCPUs (AMD EPYC, Intel Xeon).", "r²SCAN optical spectrum in VASP, 4 runs (99 to 102 atoms): 682 to 1,298 s each on 16 vCPUs (AMD EPYC, Intel Xeon)."]}